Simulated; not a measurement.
{"material": "amorphous Zr₉₃Lu₇ oxide", "family": "amorphous high-κ oxides", "design": {"base": "Zr", "second": "Lu", "second_percent": 7, "third": null, "third_percent": 0, "fourth": null, "fourth_percent": 0, "nitrogen": 0}, "nominal_atomic_percent": {"Lu": 2.36, "O": 66.27, "Zr": 31.37}, "method": "One cell of this glass, which learned potentials quenched from the melt and DFT then relaxed. One cell's values scatter about the glass's. Springs kept the hot anions from pairing. So fast a quench leaves more disorder than a real glass has, and the composition may really crystallise or unmix. VASP then calculated the cells in r²SCAN+rVV10 at one k-point, without spin. A cell counts as relaxed if no force is over 0.15 eV/Å. A learned potential proposes how the ions follow a strain or a field, and directions in which it slides are pinned. That can leave one cell's modulus a fifth too high. The moduli are Voigt's averages, an upper bound. Neighbours are counted within 1.32 times the cation's usual distance to its three nearest anions, and their means are over the cations. The mean bond length averages each kind of bond's median. The formation energy is from the elements' crystals and molecules, whose runs had their own cutoff and k-meshes, with no correction. The electrons' responses are plain r²SCAN's. The spectrum is of independent electrons on a finer mesh, with the empty bands raised by HSE06's shift. Tauc's line is fitted where α is 30,000 to 200,000 per cm, and no gap is given where it ends well below the cells' lowest transitions. The index is at 633 nm, from ε∞ in a finite field, with that spectrum's dispersion.", "check_against_measurements": {"summary": "Against measurements on dense films and bulk glasses of oxides and oxynitrides, this method's mean error, and its root-mean-square error in a change, were: density 1% low and 5% (45 cases); Young's modulus 18% low and 21% (29 cases); index 1% high and 3% (34 cases); dielectric constant κ 3% low and 37% (76 cases); Tauc gap 13% low and 23% (31 cases, and 1 with no value). Over amorphous materials of all sorts, they were 1% high and 2% for 50 bond lengths, and 1% high and 13% for 53 coordination numbers. No formation energy or thermal conductivity was compared.", "properties": {"density": {"bar": "met", "least_change_taken_as_resolved": "12%"}, "Young's modulus": {"bar": "missed, with an error in a change of 21% (23% among films), against a bar of 11% and 64% for predicting no change", "least_change_taken_as_resolved": "26%"}, "refractive index": {"bar": "missed, with an error in a change of 4.1% among films, against a bar of 3.5% and 19% for predicting no change", "least_change_taken_as_resolved": "7%"}, "dielectric constant κ": {"bar": "missed, with an error in a change of 37% (45% among films), against a bar of 15% and 90% for predicting no change", "least_change_taken_as_resolved": "57%"}, "Tauc gap": {"bar": "missed, with an error in a change of 23%, against a bar of 9% and 39% for predicting no change", "least_change_taken_as_resolved": "26%"}, "mean bond length": {"bar": "missed, with an error in a change of 2.7% among films, against a bar of 2% and 22% for predicting no change", "least_change_taken_as_resolved": "4%"}, "mean coordination number": {"bar": "missed, with an error in a change of 13% (15% among films), against a bar of 10% and 69% for predicting no change", "least_change_taken_as_resolved": "17%"}}}, "known_limit": "In the comparison with measurements, five of nine films with much La or Zr had a calculated κ of 1.6 to 1.8 times the measured one, though two of LaLuO₃ had a third too little. So a rise in κ that comes from adding either may not be real.", "atoms_in_the_cell": {"Lu": 2, "O": 65, "Zr": 31}, "density_g_per_cm3": 5.784, "youngs_modulus_gpa": 111.629, "mean_coordination": 6.424, "mean_bond_length_angstrom": 2.142, "formation_energy_ev_per_atom": -3.639, "static_dielectric_constant": 26.738, "refractive_index": 2.202, "tauc_gap_ev": 5.06, "bulk_modulus_gpa": 122.172, "shear_modulus_gpa": 41.414, "electronic_dielectric_constant": 4.68, "hse06_gap_between_levels_at_gamma_ev": 4.842, "failures": [], "structure_from_the_learned_potential": {"cubic_cell_side_angstrom": 10.693, "positions_angstrom": {"Lu": [[5.343, 7.28, 5.622], [3.194, 4.855, 10.576]], "O": [[1.639, 3.329, 0.079], [5.697, 3.39, 3.142], [2.718, 4.483, 6.7], [0.542, 9.802, 0.3], [9.733, 10.496, 3.016], [5.854, 3.362, 8.873], [10.396, 6.689, 7.422], [1.8, 7.678, 2.302], [3.299, 2.176, 2.935], [4.36, 9.4, 9.988], [6.214, 9.171, 5.06], [1.92, 1.443, 7.697], [5.891, 6.489, 2.117], [5.413, 8.144, 7.664], [2.385, 10.545, 2.013], [1.835, 2.563, 4.928], [1.939, 8.687, 9.28], [4.842, 1.389, 7.399], [0.945, 9.639, 6.992], [2.694, 0.721, 10.14], [9.516, 7.573, 2.356], [7.872, 2.75, 0.77], [3.244, 7.042, 0.185], [7.373, 8.951, 2.154], [5.259, 0.302, 1.967], [4.344, 8.756, 1.824], [6.668, 7.936, 10.359], [8.975, 9.093, 5.159], [6.083, 5.602, 6.92], [9.358, 7.293, 10.512], [7.383, 0.822, 5.794], [7.233, 6.561, 4.765], [3.663, 9.906, 6.851], [8.359, 5.222, 8.27], [7.182, 1.28, 3.237], [7.087, 5.472, 10.398], [10.623, 3.841, 7.111], [6.13, 0.976, 10.359], [4.506, 3.159, 5.56], [0.457, 2.014, 2.012], [3.317, 4.935, 2.083], [8.361, 2.316, 8.105], [7.569, 3.781, 5.42], [9.729, 9.78, 8.501], [9.972, 5.584, 5.013], [9.719, 2.794, 3.968], [1.369, 5.294, 9.097], [8.244, 10.367, 0.262], [1.882, 5.5, 4.333], [3.733, 8.308, 4.277], [8.178, 5.067, 2.274], [2.198, 10.661, 4.667], [10.236, 0.982, 5.773], [2.841, 7.168, 6.885], [4.608, 5.706, 4.261], [9.74, 4.152, 10.293], [10.587, 1.476, 9.351], [0.222, 5.007, 2.111], [8.004, 7.544, 7.272], [4.788, 0.659, 4.854], [3.309, 3.324, 8.876], [7.009, 10.246, 8.286], [0.677, 7.695, 5.219], [4.347, 2.731, 0.536], [4.537, 5.879, 8.936]], "Zr": [[3.892, 10.238, 3.296], [0.296, 6.583, 3.331], [7.732, 3.688, 9.6], [1.179, 5.637, 6.294], [6.72, 6.718, 8.686], [3.237, 3.95, 4.001], [9.717, 3.534, 1.902], [4.592, 4.277, 7.492], [6.565, 5.19, 3.483], [2.489, 8.973, 0.605], [8.486, 0.492, 9.138], [0.412, 1.252, 3.953], [9.631, 9.388, 1.354], [4.445, 1.627, 9.389], [6.087, 2.086, 1.557], [2.375, 1.84, 1.211], [10.153, 5.895, 9.357], [7.763, 10.036, 3.964], [6.259, 2.171, 4.844], [9.264, 2.582, 6.156], [1.039, 10.542, 8.846], [3.772, 6.856, 2.566], [5.758, 10.24, 6.776], [3.105, 1.358, 6.043], [6.014, 9.674, 0.49], [1.14, 3.101, 8.798], [3.675, 7.776, 8.763], [8.389, 5.758, 6.215], [7.758, 6.852, 1.162], [9.86, 8.618, 6.782], [2.29, 8.803, 5.747]]}}, "structure_relaxed_by_dft": {"cubic_cell_side_angstrom": 10.659, "positions_angstrom": {"Lu": [[5.226, 7.244, 5.601], [3.24, 4.841, 10.552]], "O": [[1.666, 3.35, 0.153], [5.648, 3.317, 3.119], [2.86, 4.596, 6.527], [0.537, 9.776, 0.306], [9.723, 10.422, 3.002], [5.882, 3.32, 8.866], [10.46, 6.777, 7.484], [1.728, 7.66, 2.271], [3.219, 2.154, 3.027], [4.343, 9.374, 9.949], [6.113, 9.104, 4.974], [1.87, 1.442, 7.72], [5.809, 6.409, 2.056], [5.386, 8.123, 7.637], [2.356, 10.512, 2.053], [1.777, 2.583, 5.005], [1.921, 8.655, 9.264], [4.828, 1.366, 7.401], [0.901, 9.638, 6.981], [2.679, 0.709, 10.145], [9.414, 7.516, 2.401], [7.955, 2.686, 0.638], [3.25, 7.023, 0.215], [7.309, 8.876, 2.135], [5.228, 0.338, 1.968], [4.33, 8.734, 1.832], [6.643, 7.899, 10.324], [8.934, 8.993, 5.108], [6.091, 5.574, 6.879], [9.343, 7.323, 10.531], [7.3, 0.682, 5.7], [7.146, 6.552, 4.687], [3.616, 9.883, 6.824], [8.391, 5.263, 8.201], [7.225, 1.286, 3.18], [7.144, 5.446, 10.34], [0.096, 3.885, 7.141], [6.126, 0.949, 10.318], [4.532, 3.111, 5.558], [0.462, 1.962, 1.976], [3.257, 4.898, 2.108], [8.416, 2.35, 7.956], [7.556, 3.757, 5.383], [9.662, 9.786, 8.508], [9.928, 5.468, 5.081], [9.727, 2.811, 3.892], [1.45, 5.331, 9.104], [8.201, 10.312, 0.275], [1.845, 5.522, 4.314], [3.641, 8.264, 4.258], [8.093, 4.983, 2.244], [2.153, 10.64, 4.665], [10.165, 1.009, 5.703], [2.836, 7.186, 6.871], [4.563, 5.669, 4.237], [9.834, 4.108, 10.103], [10.512, 1.469, 9.409], [0.164, 5.015, 2.08], [7.966, 7.552, 7.228], [4.757, 0.652, 4.862], [3.292, 3.319, 8.813], [7.0, 10.239, 8.23], [0.628, 7.655, 5.215], [4.359, 2.715, 0.554], [4.58, 5.861, 8.913]], "Zr": [[3.896, 10.206, 3.314], [0.269, 6.566, 3.333], [7.792, 3.695, 9.465], [1.193, 5.661, 6.31], [6.71, 6.705, 8.668], [3.187, 3.954, 4.086], [9.704, 3.477, 1.872], [4.619, 4.232, 7.457], [6.48, 5.127, 3.445], [2.471, 8.965, 0.62], [8.427, 0.552, 9.132], [0.434, 1.167, 3.892], [9.588, 9.306, 1.322], [4.423, 1.614, 9.375], [6.162, 2.07, 1.517], [2.412, 1.844, 1.255], [10.204, 5.954, 9.355], [7.722, 9.967, 3.962], [6.269, 2.134, 4.818], [9.411, 2.739, 6.043], [1.005, 10.508, 8.851], [3.711, 6.819, 2.549], [5.725, 10.183, 6.74], [3.065, 1.354, 6.069], [5.985, 9.623, 0.511], [1.07, 3.093, 8.89], [3.66, 7.746, 8.761], [8.263, 5.768, 6.139], [7.709, 6.816, 1.191], [9.777, 8.618, 6.796], [2.223, 8.792, 5.736]]}}, "run_times": ["melt and quench on the learned potential PET-MAD-S 1.6 (with VASP's single points, to correct its pressure), 6 runs (98 to 101 atoms): 5,447 to 6,022 s each on 4 vCPUs (AMD EPYC).", "r²SCAN+rVV10 relaxation in VASP, 6 runs (98 to 101 atoms): 518 to 3,337 s each on 16 vCPUs (AMD EPYC, Intel Xeon).", "r²SCAN response to a field in VASP, 4 runs (98 to 101 atoms): 1,429 to 2,512 s each on 16 vCPUs (AMD EPYC, Intel Xeon).", "r²SCAN+rVV10 force constants in VASP, 4 runs (98 to 101 atoms): 626 to 901 s each on 16 vCPUs (AMD EPYC).", "r²SCAN+rVV10 elastic constants in VASP, 6 runs (98 to 101 atoms): 982 to 1,820 s each on 16 vCPUs (AMD EPYC, Intel Xeon).", "HSE06 levels in VASP, 4 runs (98 to 101 atoms): 272 to 414 s each on 16 vCPUs (AMD EPYC, Intel Xeon).", "r²SCAN optical spectrum in VASP, 4 runs (98 to 101 atoms): 484 to 1,004 s each on 16 vCPUs (AMD EPYC, Intel Xeon)."]}